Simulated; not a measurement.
{"material": "amorphous SiO₂/largely crystalline HfO₂ with an oxide layer of 50% La and 50% Ra", "family": "dipole layers between amorphous silica and largely crystalline hafnia", "design": {"dopant": "La", "codopant": "Ra", "share": 50}, "added_cations_1e14_per_cm2": {"La": 3.63, "Ra": 3.63}, "method": "Learned potentials made this structure. NEP89 quenched the two films, and PET-MAD relaxed them, and then, with every mass set to 25 u, melted the middle of the stack at 5000 K, held it at 3200 K for 4.5 ps, cooled it to 1400 K in 9 ps and then to 100 K, and relaxed it. r²SCAN at 500 eV (PAW, Γ point, dipole correction) then relaxed it for up to 12 steps, towards 0.12 eV/Å. Atoms tagged 0 stayed where the potentials put them, and those tagged 2 moved as one body. The undoped stacks' and crystalline oxides' values were calculated beforehand in the DFT code, with the same PAW files. A threshold shift is the vacuum step of a blank, which is the same stack with a layer of HfO₂, less this stack's.", "check_against_measurements": "This method missed its check: for six elements, differences between mean shifts were 0.32 V off, where 0.25 was allowed and predicting no change gives 0.44. That supports a large change's direction, and not its size. The other quantities are unchecked. No measured shift was compared for Ra.", "limits": "There is no silicon channel, gate metal or fixed charge, and the layer was put at the interface by hand. The potentials have no explicit long-range electrostatics. PET-MAD's energies favour large dipoles more than r²SCAN's do, so it probably exaggerates differences between layers. The slab's free faces can set its gap. The melt's height is fixed by an assumed volume for each oxide, which the added thickness mostly repeats.", "note": "This is one small glass. Its step scatters from glass to glass by 0.6 to 1.2 V, depending on the layer, so only the mean of many is a prediction. A state's shares are as the DFT code divides it among the atoms, and another division would give other shares.", "zero_of_the_shifts": "The blank only adds HfO₂ to HfO₂, which should shift nothing, yet its vacuum step lies 0.26 ± 0.05 V from that of the stack with no layer, for an unknown cause. So the zero of these shifts is unsure by about that much, and those from the blank were mostly more negative than the measured ones.", "threshold_shift_of_all_cells_V": {"mean": -1.103, "standard_error": 0.084, "cells": 127, "mean_from_the_stack_with_no_layer": -0.842}, "r2SCAN": {"vacuum_step_hafnia_less_silica_eV": 0.256, "slab_gap_eV": 3.674, "highest_filled_state_shares": {"O": 0.95, "Si": 0.0, "Hf": 0.05, "La": 0.0, "Ra": 0.0}, "lowest_empty_state_shares": {"O": 0.59, "Si": 0.05, "Hf": 0.03, "La": 0.24, "Ra": 0.09}, "threshold_shift_V": -1.841, "largest_force_left_eV_per_angstrom": 0.101, "dopants": {"La": {"effective_coordination_number": 4.05, "oxygen_bond_angstrom": 2.314, "share_of_its_oxygens_on_Si": 0.36, "share_of_its_oxygens_on_Hf": 0.64}, "Ra": {"effective_coordination_number": 6.4, "oxygen_bond_angstrom": 2.834, "share_of_its_oxygens_on_Si": 0.12, "share_of_its_oxygens_on_Hf": 0.88}}, "Si_O_Si_bridges": 44, "oxygens_on_one_Si": 8, "O_O_bonds": 0}, "structure_from_the_learned_potentials": {"cell_angstrom": [10.5, 10.5, 30.0], "elements": "O O Si O O O O Si O O O Si O O O Si O Si Si O O O O O O O Si O Si Si O O O Si O O Si O Si O Si O O O O Si O O Si O Si O O O O Si O O Si O O Si Si O O Si Si O Si Si O O O Hf O Hf O Hf Hf Hf Hf Hf O O O O O Hf O O O O O O O Hf O Hf O Hf O Hf O O Hf O Hf O Hf O O O Hf O O O O Hf O O O O O Hf O Hf Hf O O O Hf O Hf O O O O Hf O Hf O O O O La O O O La Ra O O O O O O La Ra La Ra O Ra", "tags": "011101100111100111110100110110010101000001100110000011000111101100001101111222121222221211121211222122211122121111222122121211211211111122222121111111111111111111", "positions_angstrom": [[8.967, 6.445, 8.322], [10.038, 10.436, 13.245], [2.178, 2.652, 11.733], [5.051, 6.743, 9.906], [9.405, 0.626, 8.208], [9.959, 4.23, 14.073], [9.435, 5.142, 10.558], [9.169, 3.607, 6.453], [5.308, 5.463, 5.494], [2.242, 3.744, 12.915], [7.54, 0.905, 13.282], [7.28, 7.66, 13.043], [4.538, 4.987, 11.838], [7.286, 8.563, 8.086], [1.901, 3.538, 7.735], [0.541, 0.027, 12.034], [7.655, 9.052, 12.288], [2.028, 4.324, 9.116], [9.411, 10.475, 9.663], [2.907, 9.43, 9.866], [4.008, 9.13, 7.575], [3.596, 4.726, 9.282], [6.119, 5.39, 7.927], [0.86, 5.498, 8.996], [3.248, 7.327, 11.649], [3.717, 0.776, 14.552], [3.455, 10.267, 8.57], [8.164, 0.439, 10.583], [2.777, 8.882, 11.376], [6.698, 5.622, 6.375], [3.082, 10.198, 5.413], [0.2, 0.422, 10.493], [2.336, 0.606, 7.746], [4.102, 9.858, 13.894], [7.866, 4.524, 6.028], [1.301, 1.454, 12.434], [9.377, 0.523, 6.581], [7.292, 7.122, 6.02], [1.704, 3.716, 6.132], [3.676, 7.601, 5.279], [1.979, 0.696, 6.152], [3.563, 9.841, 12.363], [5.848, 7.119, 12.48], [3.804, 6.419, 7.459], [4.608, 0.813, 9.093], [5.795, 3.904, 11.748], [5.764, 0.366, 11.367], [8.884, 2.026, 6.129], [8.414, 7.812, 8.996], [9.402, 3.874, 8.038], [4.685, 5.792, 8.65], [0.396, 0.261, 6.004], [1.607, 3.386, 10.388], [1.243, 9.036, 11.891], [2.661, 4.949, 5.57], [9.754, 5.168, 8.943], [0.123, 4.007, 5.771], [4.393, 2.524, 16.69], [7.259, 0.09, 11.892], [7.038, 4.776, 11.249], [7.691, 7.173, 10.298], [7.172, 8.71, 6.452], [8.13, 5.895, 11.17], [3.567, 1.904, 11.377], [8.358, 9.813, 6.083], [4.127, 9.036, 5.958], [3.829, 6.07, 5.876], [2.122, 2.226, 5.576], [4.694, 6.563, 11.481], [4.903, 1.453, 10.557], [5.762, 9.239, 5.786], [9.527, 8.859, 9.462], [9.793, 7.018, 19.145], [7.437, 2.979, 19.406], [8.943, 0.082, 15.785], [3.837, 9.454, 23.186], [0.336, 5.573, 24.666], [2.084, 1.618, 24.289], [7.32, 9.905, 14.797], [7.333, 4.21, 23.196], [3.636, 8.504, 18.9], [2.086, 6.87, 24.294], [9.076, 5.62, 22.714], [7.338, 8.018, 24.721], [9.073, 0.37, 22.703], [0.335, 8.016, 24.716], [0.589, 0.081, 18.172], [0.335, 4.207, 23.191], [7.311, 9.513, 21.108], [6.01, 4.43, 18.996], [9.401, 1.874, 19.493], [5.588, 8.34, 22.905], [3.787, 4.469, 21.064], [2.084, 5.619, 22.71], [2.093, 4.851, 18.774], [0.358, 8.707, 19.064], [7.333, 2.765, 24.718], [7.335, 9.456, 23.186], [9.082, 3.094, 22.902], [9.012, 5.663, 20.483], [9.084, 8.34, 22.902], [0.334, 9.455, 23.187], [7.33, 0.323, 24.66], [0.403, 4.842, 20.997], [5.632, 0.119, 20.605], [0.156, 9.717, 20.886], [9.081, 1.619, 24.288], [5.584, 3.093, 22.904], [5.708, 5.589, 20.652], [5.587, 5.622, 22.712], [4.95, 1.624, 19.413], [3.838, 9.704, 20.916], [9.259, 0.977, 17.608], [3.334, 8.65, 14.717], [3.837, 0.32, 24.659], [2.087, 3.09, 22.899], [0.336, 2.763, 24.711], [8.848, 0.238, 20.624], [5.582, 0.37, 22.7], [3.836, 8.015, 24.716], [7.416, 4.307, 21.132], [2.086, 8.34, 22.902], [7.264, 6.761, 20.295], [5.587, 6.869, 24.299], [6.227, 10.13, 16.362], [2.815, 7.16, 15.919], [5.583, 1.616, 24.289], [4.27, 7.255, 17.389], [5.551, 9.468, 18.92], [0.327, 0.322, 24.659], [5.121, 0.84, 17.539], [7.3, 1.769, 17.771], [2.236, 5.769, 20.545], [1.099, 6.579, 15.039], [5.636, 9.562, 13.788], [8.767, 4.461, 18.912], [7.332, 5.573, 24.676], [9.084, 6.87, 24.298], [3.832, 2.762, 24.718], [3.835, 4.207, 23.193], [2.082, 0.368, 22.706], [3.483, 5.237, 15.624], [3.835, 5.572, 24.668], [4.253, 6.745, 19.932], [4.039, 3.13, 14.438], [1.736, 8.127, 17.421], [5.702, 2.856, 10.499], [1.93, 7.752, 19.972], [0.658, 5.65, 13.1], [0.052, 4.828, 17.054], [10.277, 2.272, 16.412], [8.45, 6.539, 12.63], [7.515, 7.889, 14.626], [5.926, 3.273, 13.196], [7.217, 1.531, 20.773], [8.824, 9.721, 18.802], [9.476, 2.068, 14.18], [1.495, 10.426, 15.808], [4.127, 4.617, 17.792], [2.098, 1.526, 20.141], [3.404, 10.314, 17.818], [7.196, 7.83, 17.866]]}, "structure_after_r2SCAN": {"cell_angstrom": [10.5, 10.5, 30.0], "elements": "O O Si O O O O Si O O O Si O O O Si O Si Si O O O O O O O Si O Si Si O O O Si O O Si O Si O Si O O O O Si O O Si O Si O O O O Si O O Si O O Si Si O O Si Si O Si Si O O O Hf O Hf O Hf Hf Hf Hf Hf O O O O O Hf O O O O O O O Hf O Hf O Hf O Hf O O Hf O Hf O Hf O O O Hf O O O O Hf O O O O O Hf O Hf Hf O O O Hf O Hf O O O O Hf O Hf O O O O La O O O La Ra O O O O O O La Ra La Ra O Ra", "tags": "011101100111100111110100110110010101000001100110000011000111101100001101111222121222221211121211222122211122121111222122121211211211111122222121111111111111111111", "positions_angstrom": [[8.967, 6.445, 8.322], [10.051, 10.477, 13.295], [2.168, 2.694, 11.739], [5.04, 6.769, 9.886], [9.405, 0.626, 8.208], [9.949, 4.328, 14.132], [9.413, 5.16, 10.549], [9.169, 3.607, 6.453], [5.308, 5.463, 5.494], [2.244, 3.803, 12.897], [7.564, 0.956, 13.299], [7.264, 7.743, 13.049], [4.531, 5.047, 11.816], [7.286, 8.563, 8.086], [1.901, 3.538, 7.735], [0.528, 0.071, 12.067], [7.621, 9.099, 12.237], [2.021, 4.324, 9.124], [9.395, 10.49, 9.68], [2.878, 9.436, 9.844], [4.008, 9.13, 7.575], [3.591, 4.728, 9.266], [6.119, 5.39, 7.927], [0.86, 5.498, 8.996], [3.228, 7.363, 11.626], [3.588, 0.882, 14.483], [3.455, 10.267, 8.57], [8.142, 0.477, 10.573], [2.752, 8.92, 11.374], [6.698, 5.622, 6.375], [3.082, 10.198, 5.413], [0.179, 0.434, 10.512], [2.336, 0.606, 7.746], [4.046, 9.957, 13.887], [7.866, 4.524, 6.028], [1.278, 1.508, 12.417], [9.377, 0.523, 6.581], [7.292, 7.122, 6.02], [1.704, 3.716, 6.132], [3.676, 7.601, 5.279], [1.979, 0.696, 6.152], [3.564, 9.879, 12.329], [5.83, 7.187, 12.474], [3.804, 6.419, 7.459], [4.608, 0.813, 9.093], [5.76, 3.938, 11.755], [5.767, 0.46, 11.378], [8.884, 2.026, 6.129], [8.414, 7.812, 8.996], [9.402, 3.874, 8.038], [4.685, 5.792, 8.65], [0.396, 0.261, 6.004], [1.578, 3.396, 10.377], [1.223, 9.071, 11.889], [2.661, 4.949, 5.57], [9.754, 5.168, 8.943], [0.123, 4.007, 5.771], [4.333, 2.626, 16.744], [7.252, 0.154, 11.915], [7.053, 4.786, 11.336], [7.673, 7.168, 10.28], [7.172, 8.71, 6.452], [8.122, 5.922, 11.192], [3.531, 1.936, 11.315], [8.358, 9.813, 6.083], [4.127, 9.036, 5.958], [3.829, 6.07, 5.876], [2.122, 2.226, 5.576], [4.685, 6.62, 11.473], [4.891, 1.508, 10.545], [5.762, 9.239, 5.786], [9.513, 8.871, 9.462], [9.676, 7.144, 19.196], [7.342, 3.109, 19.499], [8.868, 0.172, 15.873], [3.712, 9.61, 23.289], [0.211, 5.729, 24.769], [1.959, 1.774, 24.392], [7.25, 10.004, 14.872], [7.208, 4.366, 23.299], [3.541, 8.621, 18.953], [1.961, 7.026, 24.397], [8.95, 5.776, 22.818], [7.212, 8.174, 24.824], [8.948, 0.526, 22.806], [0.21, 8.172, 24.82], [0.492, 0.173, 18.257], [0.21, 4.363, 23.294], [7.18, 9.654, 21.215], [5.906, 4.572, 19.066], [9.294, 1.975, 19.588], [5.463, 8.496, 23.008], [3.671, 4.613, 21.166], [1.959, 5.775, 22.814], [1.969, 4.972, 18.873], [0.25, 8.839, 19.179], [7.208, 2.921, 24.822], [7.21, 9.612, 23.289], [8.957, 3.25, 23.006], [8.902, 5.792, 20.554], [8.959, 8.496, 23.005], [0.209, 9.611, 23.291], [7.205, 0.479, 24.764], [0.28, 5.013, 21.123], [5.507, 0.252, 20.697], [0.035, 9.829, 20.995], [8.956, 1.775, 24.392], [5.458, 3.249, 23.008], [5.6, 5.717, 20.743], [5.462, 5.778, 22.816], [4.824, 1.758, 19.504], [3.723, 9.842, 21.014], [9.177, 1.095, 17.705], [3.305, 8.742, 14.718], [3.712, 0.476, 24.762], [1.962, 3.246, 23.003], [0.21, 2.919, 24.815], [8.724, 0.351, 20.716], [5.457, 0.526, 22.804], [3.711, 8.171, 24.82], [7.295, 4.428, 21.226], [1.96, 8.496, 23.005], [7.151, 6.88, 20.41], [5.462, 7.025, 24.402], [6.122, 10.271, 16.389], [2.794, 7.291, 15.988], [5.458, 1.772, 24.392], [4.243, 7.384, 17.436], [5.45, 9.617, 19.003], [0.202, 0.478, 24.762], [5.04, 0.943, 17.65], [7.205, 1.89, 17.862], [2.123, 5.895, 20.637], [1.05, 6.801, 15.067], [5.599, 9.708, 13.788], [8.68, 4.573, 19.01], [7.207, 5.729, 24.78], [8.959, 7.026, 24.401], [3.707, 2.918, 24.822], [3.71, 4.363, 23.296], [1.957, 0.524, 22.809], [3.357, 5.334, 15.702], [3.71, 5.728, 24.771], [4.144, 6.847, 19.971], [3.997, 3.225, 14.53], [1.706, 8.208, 17.502], [5.668, 2.928, 10.466], [1.83, 7.883, 20.063], [0.661, 5.784, 13.2], [-0.075, 5.069, 17.1], [10.157, 2.408, 16.491], [8.44, 6.618, 12.628], [7.47, 7.983, 14.63], [5.839, 3.271, 13.185], [7.103, 1.654, 20.858], [8.727, 9.842, 18.9], [9.482, 2.149, 14.281], [1.425, 10.487, 15.883], [3.991, 4.703, 17.91], [1.98, 1.613, 20.295], [3.32, 10.426, 17.867], [7.094, 7.919, 17.972]]}, "run_times": ["melt and quench of 2 cells with the learned potential PET-MAD, 64 runs (162 atoms): 2,928 to 5,736 s each on 4 vCPUs (AMD EPYC, Intel Xeon).", "r²SCAN relaxation, 128 runs (162 atoms): 255 to 2,929 s each on 16 vCPUs (AMD EPYC, Intel Xeon).", "HSE06 single point, 4 runs (162 atoms): 498 to 577 s each on 16 vCPUs (AMD EPYC)."]}